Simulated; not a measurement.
{"formula": "Ba6Y2PtRu3O18", "space_group": "P3m1", "property": "band gap and magnetic moments under pressure", "method": {"name": "r²SCAN, from cells of slightly less and more volume with the shape and atoms relaxed, at 0 K", "program": "dft", "known_error": "In our tests of r²SCAN on nine mostly stiff crystals without moments, the gap's dE/d ln V was on average 1.0 eV from the measured one and its dE/dP 7 meV per GPa, though a soft crystal's error per GPa can be many times that, and those tests say nothing of a magnet's slopes."}, "notes": ["The slopes leave out spin–orbit coupling, which can change them.", "The remaining notes are on the crystal's structure and ground state.", "The magnetic orders were compared without spin–orbit coupling, which is strong on Ru, and can change which is lowest.", "r²SCAN can choose the wrong magnetic order, or give one to a crystal that really has none."], "caution": "Some of these results are doubtful; see the notes after them.", "structure": {"cell": {"a": 5.902, "c": 14.611}, "sites": [["Ba", "1a", 0, 0, 0], ["Ba", "1a", 0, 0, 0.4937], ["Ba", "1b", "1/3", "2/3", 0.1557], ["Ba", "1b", "1/3", "2/3", 0.8526], ["Ba", "1c", "2/3", "1/3", 0.3418], ["Ba", "1c", "2/3", "1/3", 0.6539], ["Y", "1a", 0, 0, 0.2472], ["Y", "1a", 0, 0, 0.751], ["Pt", "1b", "1/3", "2/3", 0.409], ["Ru", "1b", "1/3", "2/3", 0.5914], ["Ru", "1c", "2/3", "1/3", 0.0846], ["Ru", "1c", "2/3", "1/3", 0.9097], ["O", "3d", 0.1747, 0.8253, 0.3314], ["O", "3d", 0.1758, 0.8242, 0.6611], ["O", "3d", 0.4847, 0.5153, 0.5013], ["O", "3d", 0.5112, 0.4888, 0.9965], ["O", "3d", 0.8245, 0.1755, 0.1562], ["O", "3d", 0.824, 0.176, 0.8362]], "relaxed_in": "r²SCAN", "starting_structure": "a calculated one from the Materials Project"}, "values": {"gap_slope_with_pressure_meV_per_GPa": 8.9, "gap_slope_with_log_volume_eV": -1.11, "least_direct_gap_slope_with_log_volume_eV": null, "log_moment_slope_with_log_volume": 0.14, "hydrostatic_bulk_modulus_GPa": 125}, "ground_state": {"method": "r²SCAN", "program": "dft", "energy_above_hull_meV_per_atom": 3, "band_gap_eV": 0.43, "band_gap_with_spin_orbit_eV": 0.42, "magnetic_order": "antiferromagnetic"}, "notes_on_the_results": {"notes": ["With 2% less and more volume (steps of 0.02 in ln V), and the shape and atoms relaxed, in the same magnetic order, the pressure changes by +2.62 and −2.38 GPa, which is a bulk modulus of 125 GPa. Each 1% of volume changes a by 0.35% and c by 0.30%.", "The r²SCAN gap changes by +24 meV when squeezed and by −21 meV when stretched, so dE/d ln V is −1.11 eV and dE/dP is 8.9 meV per GPa.", "The least direct gap changes by −59 meV when squeezed and by +43 meV when stretched. Those make no single slope. The squeezed side alone gives a dE/d ln V of 2.96 eV and the stretched side 2.15, and neither counts as a result.", "The integral of the spin density's size, which is 0.27 μB per atom, changes by −0.29% when squeezed and by +0.28% when stretched, so d ln m/d ln V is 0.14.", "Its elastic constants didn't settle whether the structure is mechanically stable, and these results are for it with its symmetry kept.", "The remaining notes are on the crystal's structure and ground state.", "Without a U, the gap in r²SCAN of a compound with moments on an open d shell can be several times too narrow."]}, "run_times": {"this_property": ["r²SCAN relaxation in a fixed cell, 7 runs (60 atoms, 48 k-points, spin-polarised): from 5.9 min (4 steps) to 15 min (8 steps) on 16 vCPUs (Intel Xeon), summing to 61 min.", "r²SCAN single point with band energies, 3 runs (60 atoms, 48 k-points, bands at 39 k-points, spin-polarised): 2.1 to 6.1 min each on 16 vCPUs, summing to 13 min.", "Together these used 20 vCPU-hours."]}}